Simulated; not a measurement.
{"defect": "Nb in place of Hf", "place": "3.0 Å from the electrode's outer plane at interface 1", "stack": "monoclinic HfO₂(010) between TiN(001) electrodes with 7.5 more O per nm²", "series": ["Nb in place of the oxide's cation, in a stack of monoclinic HfO₂(010) between TiN(001) electrodes with 7.5 more O per nm², by its depth", "Impurities in place of the oxide's cation at interface 1, in a stack of monoclinic HfO₂(010) between TiN(001) electrodes with 7.5 more O per nm², by the element", "Nb in place of the oxide's cation at the interface, for monoclinic HfO₂ between electrodes, by the electrode"], "model": "The clean cell has 304 atoms and an area of 107 Å², with sides of 10.6 and 10.7 Å. It repeats the electrode and the oxide with no vacuum, so it's a shorted capacitor with two interfaces, whose outer planes of metal are 21.9 Å apart. The electrode is 5 atomic planes of rock-salt TiN(001). It's strained by +2.5% and −3.0% in the plane, to fit the oxide, which has r²SCAN's lattice. The oxide has 8 O atoms beyond its formula for each interface. From interface 1 to 2, its planes of 8 cations have 16, 16, 16, 16, 16, 16, 16 and 16 O atoms before, between and after them. The learned potential PET-MAD annealed its faces from 2200 K, with springs that kept the electrode whole and the layers from mixing. r²SCAN took the lowest of 3 such stacks, tried 14 local disturbances on it (none of the last round lowered it by over 0.06 eV), and relaxed its atoms and period. It is one model, and a real interface has many structures.", "method": "Plane-wave PAW DFT, with waves that fade out about a cutoff of 510 eV and end at 561, a shifted 2×2×1 k-mesh and 0.2 eV of Gaussian smearing, extrapolated to none. The meta-GGA r²SCAN relaxed all the atoms. The screened hybrid HSE06, the meta-GGA LAK and the GGA PBEsol are single points on its structures. Each functional's last run had a search for lower electronic states, and a free spin unless a note says otherwise. A hybrid gives the oxide the widest gap of these, and is the least suited to the metal. The learned potential PET-MAD relaxed 14 starts at this site. r²SCAN relaxed 2 of the resulting forms. Before r²SCAN's lowest form was chosen, another learned potential relaxed 64 distortions of the best so far, which gave no new form to try. The lattice is the clean stack's. Every formation energy includes r²SCAN's step to a 4×4×1 mesh, which is −0.04 eV. The oxide's band edges are its bulk's in the same functional, lined up by the potential at its inner atoms. The cell is neutral, so any charge on the defect comes from the electrodes, whose Fermi level sets it. Every value is for this cell's 9.4 × 10¹³ defects per cm², with no correction to a lone defect. Inside the oxide that density favours smaller charges, lowers a positive defect's levels and raises a negative one's. No value has vibrations or temperature.", "known_errors": "Against 10 measured barriers for electrons, in stacks with stoichiometric interfaces, HSE06 was 1.34 eV off on average (42% of their size), mostly too low. That failed our check, as it did no better between like cases than predicting no change. Against 8 measured barriers for electrons, in stacks with oxidised interfaces, HSE06 was 0.80 eV off on average (25% of their size), mostly too low. That failed our check, as it did no better between like cases than predicting no change. A defect's shift of the barrier had the measured sign in 9 of 9 cases in HSE06, as a median over sites, though 7 of those medians were under 0.1 eV. No formation energy or size of a shift was checked. Where this model's barriers differ from a real gate's, a defect inside the oxide can take another charge there, and its energy differs by about its charge times that. In r²SCAN, doubling the cell's area (at one k-point) lowered the formation energies of charged defects inside the oxide by 0.07 to 0.21 eV in HfO₂ (four cases, averaging 3.5% of their mean size) and by 0.4 to 0.5 eV in SiO₂ (three, 23%). It moved two in amorphous Al₂O₃ by −0.1 and +0.7 eV, the second of which had rebuilt the small cell's glass, and two at an interface by up to 0.06 eV. A harder search, from other random starts, agreed within 0.02 eV in 22 of 23 sampled cases, and lowered one O vacancy in a glass by 1.4 eV (23%). Both used only PET-MAD. Further starts from another learned potential lowered 5 of 50 cases by over 0.1 eV, by a median of 0.4 eV (19%) and up to 4.8, and the method says whether this case had those. No search annealed, so a lower form can still be missed, above all in a glass.", "conventions": "A formation energy exchanges atoms with bcc Nb and hcp Hf. A solid element has its r²SCAN structure and no spin, and a hybrid's energy for a metal is a doubtful zero. Edges and peaks count from the Fermi level, and the near atoms' places from the defect, with z rising through the oxide from interface 1 to 2. The barrier runs from the Fermi level to the oxide's conduction edge. The bands' shift fades towards a far electrode because the two are shorted. The barrier's shift follows that of the bands back to the nearer interface, and a positive one raises the electrode's effective work function. A peak is one in the density of Kohn–Sham states on the oxide's atoms near the defect, between −5 and +2.8 eV, and isn't a charge transition level. An orbital of both spins that lay wholly on those atoms would count as two states.", "the_site_in_the_clean_stack_in_r²SCAN": [{"atom": "Hf130", "bonds_angstrom": ["O 2.04", "O 2.06", "O 2.08", "O 2.09", "O 2.10", "O 2.17", "O 2.35"], "bader_charge": 2.7}], "formation_energy_eV": {"HSE06": 2.31, "LAK": 2.17, "r²SCAN": 2.26, "PBEsol": 1.98}, "electron_barrier_of_the_clean_interface_eV": {"HSE06": 2.23, "LAK": 2.04, "r²SCAN": 1.93, "PBEsol": 1.67}, "shift_of_that_barrier_eV": {"HSE06": -0.12, "LAK": -0.1, "r²SCAN": -0.11, "PBEsol": -0.1}, "agreement_of_the_functionals": {"formation_energy": "the same sign in all, with a spread of 0.33 eV, or 15% of its mean size", "shift_of_the_barrier": "the same sign in all, with a spread of 0.02 eV, or 19% of its mean size"}, "relaxed_structure": {"r²SCAN": {"bonds_angstrom": {"Nb305": {"O126": 1.95, "O292": 1.96, "O293": 1.99, "O138": 2.02, "O142": 2.07, "O124": 2.08, "O149": 2.44}}, "largest_move_of_a_host_atom_angstrom": {"within 5 Å": 0.14, "beyond": 0.04}, "near_atoms_angstrom": {"Nb305": [0.0, 0.0, 0.0], "O126": [1.65, 0.57, -0.88], "O292": [-0.89, 1.44, -0.98], "O293": [0.61, -1.58, -1.04], "O138": [1.01, 1.12, 1.34], "O142": [-0.48, -1.37, 1.48], "O124": [-1.64, -0.94, -0.88], "O149": [-1.55, 1.03, 1.57], "O146": [2.19, -1.48, 1.64], "N107": [-0.19, -0.05, -3.11], "Ti118": [1.87, -0.61, -2.46], "Ti119": [-0.63, -2.09, -2.44], "Hf135": [-1.94, -2.6, 0.5], "Ti112": [-2.31, 0.41, -2.35], "Hf134": [2.59, 2.11, 0.23], "Ti111": [0.15, 2.19, -2.63], "O294": [1.05, 3.1, -1.08]}}}, "electrons": {"HSE06": {"oxide_edges_nearest_the_defect_in_the_clean_stack_eV": {"valence": -3.45, "conduction": 2.23}, "those_edges_as_the_layer_of_defects_shifts_them_eV": {"valence": -3.55, "conduction": 2.13}, "peaks_that_it_adds_in_that_gap": [{"eV": 1.6, "state": "empty", "states_on_the_near_atoms": 2.2, "mostly_on": ["Nb305"]}], "bader_electrons_gained_by_the_electrode": 0.38, "bader_charges": {"Nb305": 2.9, "O126": -1.23, "O292": -1.25, "O293": -1.15, "O138": -1.31, "O142": -1.36, "O124": -1.26}, "their_changes_from_the_clean_stack": {"O126": 0.06, "O292": 0.05, "O293": 0.03, "O138": 0.05, "O142": 0.03, "O124": 0.03}, "spin_on_the_near_atoms_muB": 0.0, "shift_of_the_oxide's_bands_eV_by_distance_from_that_interface": {"5 Å": -0.09, "8 Å": -0.09, "12 Å": -0.07, "15 Å": -0.05, "18 Å": -0.03}}, "LAK": {"oxide_edges_nearest_the_defect_in_the_clean_stack_eV": {"valence": -2.76, "conduction": 2.04}, "those_edges_as_the_layer_of_defects_shifts_them_eV": {"valence": -2.85, "conduction": 1.96}, "peaks_that_it_adds_in_that_gap": [{"eV": 1.31, "state": "empty", "states_on_the_near_atoms": 2.1, "mostly_on": ["Nb305"]}], "bader_electrons_gained_by_the_electrode": 0.36, "bader_charges": {"Nb305": 2.88, "O126": -1.22, "O292": -1.23, "O293": -1.14, "O138": -1.31, "O142": -1.36, "O124": -1.25}, "their_changes_from_the_clean_stack": {"O126": 0.06, "O292": 0.06, "O293": 0.03, "O138": 0.05, "O142": 0.04, "O124": 0.03}, "spin_on_the_near_atoms_muB": 0.0, "shift_of_the_oxide's_bands_eV_by_distance_from_that_interface": {"5 Å": -0.07, "8 Å": -0.07, "12 Å": -0.05, "15 Å": -0.04, "18 Å": -0.02}}, "r²SCAN": {"oxide_edges_nearest_the_defect_in_the_clean_stack_eV": {"valence": -2.65, "conduction": 1.93}, "those_edges_as_the_layer_of_defects_shifts_them_eV": {"valence": -2.74, "conduction": 1.85}, "peaks_that_it_adds_in_that_gap": [{"eV": 1.37, "state": "empty", "states_on_the_near_atoms": 2.0, "mostly_on": ["Nb305"]}], "bader_electrons_gained_by_the_electrode": 0.34, "bader_charges": {"Nb305": 2.83, "O126": -1.2, "O292": -1.21, "O293": -1.12, "O138": -1.28, "O142": -1.34, "O124": -1.23}, "their_changes_from_the_clean_stack": {"O126": 0.06, "O292": 0.05, "O293": 0.03, "O138": 0.05, "O142": 0.03, "O124": 0.03}, "spin_on_the_near_atoms_muB": 0.0, "shift_of_the_oxide's_bands_eV_by_distance_from_that_interface": {"5 Å": -0.08, "8 Å": -0.08, "12 Å": -0.06, "15 Å": -0.04, "18 Å": -0.03}}, "PBEsol": {"oxide_edges_nearest_the_defect_in_the_clean_stack_eV": {"valence": -2.3, "conduction": 1.67}, "those_edges_as_the_layer_of_defects_shifts_them_eV": {"valence": -2.38, "conduction": 1.6}, "peaks_that_it_adds_in_that_gap": [{"eV": 1.28, "state": "empty", "states_on_the_near_atoms": 2.1, "mostly_on": ["Nb305"]}], "bader_electrons_gained_by_the_electrode": 0.34, "bader_charges": {"Nb305": 2.7, "O126": -1.14, "O292": -1.16, "O293": -1.07, "O138": -1.23, "O142": -1.29, "O124": -1.17}, "their_changes_from_the_clean_stack": {"O126": 0.05, "O292": 0.05, "O293": 0.03, "O138": 0.05, "O142": 0.04, "O124": 0.03}, "spin_on_the_near_atoms_muB": 0.0, "shift_of_the_oxide's_bands_eV_by_distance_from_that_interface": {"5 Å": -0.07, "8 Å": -0.07, "12 Å": -0.05, "15 Å": -0.04, "18 Å": -0.02}}}, "run_times": ["search of the defect's forms with the learned potential PET-MAD (304 atoms): 212 s on 16 vCPUs (AMD EPYC).", "relaxation with r²SCAN, 3 runs (304 atoms): 142 to 1,687 s each on 16 vCPUs (AMD EPYC, AMD EPYC 9755, Intel Xeon).", "single point with r²SCAN, 4 runs (304 atoms): 328 to 1,713 s each on 32 vCPUs (AMD EPYC, AMD EPYC 9755).", "relaxations with a learned potential, and not DFT (304 atoms): 13 s on one shared H100.", "single point with HSE06 (304 atoms): 545 s on one H200.", "run in the DFT code that needed a larger machine (304 atoms): 2,833 s on 60 vCPUs (Intel Xeon).", "single point with HSE06 (304 atoms): 484 s on one H100.", "single point with LAK, 2 runs (304 atoms): 719 to 1,829 s each on 32 vCPUs (AMD EPYC, AMD EPYC 9755).", "single point with PBEsol, 2 runs (304 atoms): 434 to 1,148 s each on 32 vCPUs (AMD EPYC, AMD EPYC 9755)."]}